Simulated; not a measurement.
{"formula": "Sc3AuZn", "space_group": "Cmcm", "property": "magnetic ground state among collinear orders", "method": {"name": "r²SCAN", "program": "dft", "known_error": "On metals with no moment on V to Ni or in an f shell in our tests, it told rightly whether a magnet has a net moment or is an antiferromagnet in 4 of 7, gave moments to 7 of 18 that have no magnetic order, and made weak magnets' moments several times too large. Its competing phases and elements may have used any of our builds. Put on one zero, their energies agreed within 0.13 meV per atom in nine of ten, but about one magnetic run in fifty ended in another state."}, "notes": ["The moments are spins alone, and a site's is that within a sphere whose radius is about 0.4 of its atom's shortest bond.", "A label such as Sc1 counts that element's sites, in the structure's order.", "The values with spin–orbit coupling rest on a further run, with no atom moved and the spins started along c. All the others leave it out.", "r²SCAN can give a metal moments that are too large, or that the real one lacks, and can choose the wrong order."], "caution": "Some of these results are doubtful; see the notes after them.", "values": {"magnetic_order": "antiferromagnetic", "kind_of_order_is_decided_in_this_method": true, "net_moment_μB_per_formula_unit": 0.0, "site_moments_μB": {"Sc1": [0.37, -0.37], "Sc3": [0.39, -0.39]}, "with_spin_orbit": {"sizes_of_spin_moments_μB": {"Sc": {"from": 0.01, "to": 0.38}}}, "without_it_on_the_same_k_points": {"sizes_of_spin_moments_μB": {"Sc": {"from": 0.01, "to": 0.38}}}, "list_of_orders": [{"order": "the ground state's order (spins opposed in none of the Sc1–Sc1 pairs at 3.23 Å, none at 4.75 Å, none of the Sc3–Sc3 pairs at 4.75 Å and all of the Sc1–Sc3 pairs at 6.71 Å)", "energy_meV_per_magnetic_atom": -10.9}, {"order": "parallel spins", "energy_meV_per_magnetic_atom": 0}, {"order": "spins opposed in none of the Sc1–Sc1 pairs at 3.23 Å and half at 4.75 Å (0.4 μB on only half of the Sc)", "energy_meV_per_magnetic_atom": 11.8}]}, "structure": {"cell": {"a": 4.766, "b": 17.737, "c": 4.762}, "sites": [["Sc", "4c", 0, 0.0614, 0.25], ["Sc", "4c", 0, 0.2498, 0.25], ["Sc", "4c", 0, 0.4376, 0.25], ["Au", "4c", 0, 0.6556, 0.25], ["Zn", "4c", 0, 0.8486, 0.25]], "relaxed_in": "r²SCAN", "starting_structure": "a calculated one from the Alexandria database"}, "ground_state": {"method": "r²SCAN", "program": "dft", "energy_above_hull_meV_per_atom": 85}, "notes_on_the_results": {"notes": ["By their coarse meshes of k-points, the list's energies can be several meV off.", "Spins are parallel out to 5.77 Å, and opposed in all of the Sc1–Sc3 pairs at 6.67 Å and in none of the Sc1–Sc1 pairs at 6.74 Å. The spins form (010) layers 2.2 to 6.7 Å apart, two up and two down.", "This is the lowest state found from 21 collinear starts. The list's distances and energies, per magnetic atom, are from rougher runs with fewer k-points, on the structure relaxed from parallel spins. With the two compared states relaxed and with the full k-points, this state lies 13.3 meV per magnetic atom below parallel spins. The list leaves out further states, from +15.1 up. The atoms that count as magnetic here are 2/3 of the Sc."]}}